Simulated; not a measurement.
{"series": "Knocking atoms off bare Ge(100), with buckled dimers (p(2×2)), then modified (added O: 2 in the cell, or 1.6 per nm²), along the normal", "what_changes": "the kicked atoms", "about": "These values are gathered from the members' own records, and the series may have further members that aren't given here. A pair of members is compared in the methods that have both. The methods disagree on it if two put it in opposite orders, each by more than any stated margin, and it's otherwise too close to tell if one is within that margin. Signs are counted likewise. A percentage is null where the mean size is within the margin. Agreement between methods doesn't show that they're right.", "quantities": [{"quantity": "the least kick that takes it off, in eV", "methods_and_checks": ["Molecular dynamics in r²SCAN in VASP, on few k-points, with each threshold found to within 3%. Where surfaces are compared, each has one site, chosen for its few bonds to the host, and beside a foreign atom if any is. It needn't be the easiest site. A group's atoms all get the same velocity, and the threshold for a recoil of just one of them could be quite different. A sample was searched again in other functionals. Three thresholds in r²SCAN were checked against electron-beam damage. A threshold's largest part is the energy to free an atom, which was checked by 24 elements' cohesive energies, without zero-point or spin–orbit terms. In r²SCAN those are a mean of 0.36 eV (6%) off, and the differences between elements 0.51 eV (25%), of which 94% have the right sign. The three thresholds meet the marks that were set beforehand, but those differences miss theirs, of 20%, so a comparison between elemental solids is rough."], "members": [{"member": "Ge from atom 70, with 5 bonds to Ge and O", "note": "GeO leaves.", "r²SCAN": 5.84}, {"member": "GeO from atom 70, with 5 bonds to Ge and O", "note": "Its own record lists doubts.", "r²SCAN": 6.5}, {"member": "O from atom 73, with 2 bonds to Ge", "r²SCAN": 6.96}]}, {"quantity": "the frozen removal energy, in eV", "methods_and_checks": ["In VASP, on few k-points. The energy to take the kicked atoms far away with every atom frozen, theirs and the slab's, as single points on the r²SCAN structure. The slab and the free atoms are each neutral, and each the lowest that a few starting spins led to. The other methods start from r²SCAN's electronic states, and only rVV10 has long-range dispersion. Nothing relaxes, so it's more than a desorption energy. It can't be measured."], "members": [{"member": "Ge from atom 70, with 5 bonds to Ge and O", "r²SCAN": 7.84, "r²SCAN+rVV10": 8.02, "PBEsol": 7.86, "RPBE": 6.43, "HSE06": 7.98}, {"member": "GeO from atom 70, with 5 bonds to Ge and O", "note": "Its own record lists doubts.", "r²SCAN": 5.37, "r²SCAN+rVV10": 5.59, "PBEsol": 5.11, "RPBE": 3.76, "HSE06": 5.62}, {"member": "O from atom 73, with 2 bonds to Ge", "r²SCAN": 6.14, "r²SCAN+rVV10": 6.2, "PBEsol": 6.53, "RPBE": 5.69, "HSE06": 5.95}], "agreement": {"margin": 0.1, "all methods": {"on_each_member's_sign": {"agree": 3, "disagree": 0}, "on_each_pair's_order": {"agree": 3, "disagree": 0}}, "r²SCAN+rVV10 against r²SCAN": {"on_each_member's_sign": {"agree": 3, "disagree": 0}, "on_each_pair's_order": {"agree": 3, "disagree": 0}, "mean_difference": 0.153, "mean_absolute_difference_as_percent_of_the_mean_size": 2.4, "mean_absolute_difference_in_changes_between_members_as_percent_of_their_mean_size": 6.5}, "PBEsol against r²SCAN": {"on_each_member's_sign": {"agree": 3, "disagree": 0}, "on_each_pair's_order": {"agree": 3, "disagree": 0}, "mean_difference": 0.05, "mean_absolute_difference_as_percent_of_the_mean_size": 3.5, "mean_absolute_difference_in_changes_between_members_as_percent_of_their_mean_size": 26.3}, "RPBE against r²SCAN": {"on_each_member's_sign": {"agree": 3, "disagree": 0}, "on_each_pair's_order": {"agree": 3, "disagree": 0}, "mean_difference": -1.16, "mean_absolute_difference_as_percent_of_the_mean_size": 17.9, "mean_absolute_difference_in_changes_between_members_as_percent_of_their_mean_size": 47.0}, "HSE06 against r²SCAN": {"on_each_member's_sign": {"agree": 3, "disagree": 0}, "on_each_pair's_order": {"agree": 3, "disagree": 0}, "mean_difference": 0.0667, "mean_absolute_difference_as_percent_of_the_mean_size": 3.0, "mean_absolute_difference_in_changes_between_members_as_percent_of_their_mean_size": 17.8}}}]}